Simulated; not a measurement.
{"formula": "Fe6GaAl5", "space_group": "Cmmm", "property": "relaxed structure and formation energy", "method": {"name": "r²SCAN", "program": "dft", "known_error": "On magnetic metals in our tests, it missed measured formation enthalpies by 0.08 eV per atom and volumes by 2% on average. Its competing phases and elements may have used one too. Put on one zero, their energies agreed within 0.13 meV per atom in nine of ten, but about one magnetic run in fifty ended in another state."}, "notes": ["A learned potential took the relaxation's first steps, and DFT finished it. No distortion of lower symmetry was looked for, except any that an order of spins or orbitals brings, so the crystal may be unstable against one.", "The hull is built from a list of measured and predicted phases of these elements, in the same method. Most of those were relaxed by a learned potential and then loosely by DFT, which in a few left the potential's cell as it was.", "In our tests the cohesive energies of 22 transition metals missed by 0.4 eV per atom on average, and a compound carries its elements' errors in proportion.", "The states at the Fermi level are averaged over about 0.1 eV.", "A label such as Fe1 counts that element's sites, in the structure's order.", "The formation energy is relative to ferromagnetic bcc Fe, α-Ga and fcc Al.", "r²SCAN puts the magnetic metals Cr, Fe and Co too low in energy beside many of their compounds, so one that has been made can seem unstable, most of all where that element is among its competing phases. In our tests, the formation energies of CoSb, Co₂P, Zr₂Co, HfCo₂, FeGe, FeSi and Cr₃Si lay about 0.1 to 0.2 eV per atom above measured ones, but those of Pt's alloys with Cr or Fe (CrPt₃, FePt, FePt₃ and Fe₃Pt) lay about as far below.", "r²SCAN can give a metal moments that are too large, or that the real one lacks, and can choose the wrong order."], "caution": "Some of these results are doubtful; see the notes after them.", "structure": {"cell": {"a": 3.703, "b": 11.1, "c": 7.463}, "sites": [["Fe", "4k", 0, 0, 0.2507], ["Fe", "8n", 0, 0.3328, 0.2502], ["Ga", "2b", 0.5, 0, 0], ["Al", "2c", 0.5, 0, 0.5], ["Al", "4i", 0, 0.1657, 0], ["Al", "4j", 0, 0.1664, 0.5]], "relaxed_in": "r²SCAN", "before_relaxation": {"source": "a calculated one from the Alexandria database", "space_group": "Cmmm", "cell": {"a": 4.07, "b": 12.209, "c": 5.748}, "sites": [["Fe", "4k", 0, 0, 0.2476], ["Fe", "8n", 0, 0.3356, 0.2503], ["Ga", "2b", 0.5, 0, 0], ["Al", "2c", 0.5, 0, 0.5], ["Al", "4i", 0, 0.1704, 0], ["Al", "4j", 0, 0.1682, 0.5]]}}, "values": {"formation_energy_eV_per_atom": -0.233, "energy_above_hull_meV_per_atom": 0, "cohesive_energy_eV_per_atom": 4.3, "band_gap_eV": 0.0, "states_at_fermi_level_per_eV_per_atom": 0.22, "unenhanced_sommerfeld_coefficient_mJ_per_K2_per_mol_of_atoms": 0.51, "density_g_per_cm3": 5.84, "volume_Å3_per_atom": 12.78, "magnetic_order": "antiferromagnetic", "kind_of_order_is_decided_in_this_method": true, "net_moment_μB_per_formula_unit": 0.0, "dimensions_of_bonding": 3, "is_polar": false, "nearest_neighbours_Å": {"Fe–Fe": 2.61, "Ga–Al": 2.61, "Al–Al": 2.62}, "neighbours": {"Fe1": "4 Fe at 2.62 Å, 6 Al at 2.62 Å and 2 Ga at 2.63 Å [cuboctahedron]", "Fe2": "4 Fe (2 at 2.61 and 2 at 2.62 Å), 7 Al (1 at 2.62 and 6 at 2.63 Å) and 1 Ga at 2.63 Å [cuboctahedron]", "Ga": "4 Al at 2.61 Å and 8 Fe at 2.63 Å [cuboctahedron]", "Al1": "4 Al at 2.62 Å and 8 Fe (4 at 2.62 and 4 at 2.63 Å) [cuboctahedron]", "Al2": "2 Ga at 2.61 Å, 8 Fe (2 at 2.62 and 6 at 2.63 Å) and 2 Al at 2.63 Å [cuboctahedron]", "Al3": "4 Al at 2.62 Å and 8 Fe (4 at 2.62 and 4 at 2.63 Å) [cuboctahedron]"}, "shortest_distances_of_other_pairs_Å": {"Ga–Ga": 3.7}, "lowest_mixture_of_other_formulas": [{"formula": "Fe3Al4", "space_group": "C2/m", "share_of_atoms": 0.506, "formation_energy_eV_per_atom": -0.251, "structure_is_by_analogy": true}, {"formula": "Fe2Al", "space_group": "P-3m1", "share_of_atoms": 0.383, "formation_energy_eV_per_atom": -0.227, "structure_is_from": "Alexandria"}, {"formula": "FeGa3", "space_group": "P4_2/mnm", "share_of_atoms": 0.111, "formation_energy_eV_per_atom": -0.103, "structure_is_from": "the Materials Project"}], "energy_above_that_mixture_meV_per_atom": -8}, "notes_on_the_results": {"notes": ["The crystal's relaxation moved far from the starting structure.", "Another structure of this formula, one from Alexandria in space group Cmmm too, with much the same sites, lies 64 meV per atom above the crystal.", "It has no gap, as the valence and conduction bands overlap, by at least 0.58 eV."]}, "run_times": {"relaxation_and_ground_state": ["The learned potential PET-OMat, first guess at the structure, which DFT may not use (12 atoms): 11 s on 4 vCPUs (AMD EPYC).", "r²SCAN single point, 50 runs: from 12 s (12 atoms, 320 k-points, light settings) to 3.5 min (24 atoms, 160 k-points, spin-polarised, light settings) on 4 vCPUs, summing to 45 min.", "r²SCAN single point, 7 runs (spin-polarised, light settings): from 6 s (12 atoms, 288 k-points) to 71 s (24 atoms, 210 k-points) on 16 vCPUs, summing to 2.7 min.", "r²SCAN single point (24 atoms, 210 k-points, spin-polarised, light settings): 3 s on one H100 GPU.", "r²SCAN relaxation, 6 runs (spin-polarised): from 16 s (12 atoms, 216 k-points, 12 steps) to 57 s (12 atoms, 270 k-points, 12 steps) on 16 vCPUs, summing to 3.4 min.", "r²SCAN relaxation, 6 runs (12 atoms, spin-polarised): from 37 s (240 k-points, 5 steps) to 4.6 min (320 k-points, 16 steps) on 4 vCPUs, summing to 11 min.", "r²SCAN relaxation (12 atoms, 320 k-points, spin-polarised, 15 steps): 9 s on one H100 GPU.", "r²SCAN single point, with its SCF unconverged, 2 runs (24 atoms, 160 k-points, spin-polarised, light settings): 2.8 to 3.6 min each on 4 vCPUs (Intel Xeon 6975P-C).", "r²SCAN single point, 2 runs (24 atoms, 160 k-points, spin-polarised, light settings): 1.8 to 2.4 min each on one H100 GPU.", "r²SCAN single point (12 atoms, 288 k-points, spin-polarised, light settings): 23 s on 16 vCPUs (AMD EPYC).", "r²SCAN relaxation, with its SCF unconverged (12 atoms, 320 k-points, spin-polarised): 12 min on 4 vCPUs (Intel Xeon Platinum 8375C).", "r²SCAN relaxation, with its SCF unconverged (12 atoms, 320 k-points, spin-polarised): 2.1 min on 16 vCPUs (AMD EPYC).", "r²SCAN relaxation (12 atoms, 320 k-points, spin-polarised, 15 steps): 35 min on 16 vCPUs (Intel Xeon).", "r²SCAN relaxation (12 atoms, 320 k-points, spin-polarised, 9 steps): 4.3 min on one H100 GPU.", "r²SCAN single point with band energies (12 atoms, 600 k-points, bands at 235 k-points, spin-polarised): 34 s on 16 vCPUs (AMD EPYC).", "r²SCAN single point with band energies, 4 runs (12 atoms, 600 k-points, spin-polarised): from 70 s (bands at 29 k-points) to 3.7 min (bands at 414 k-points) on 4 vCPUs, summing to 8.3 min.", "Together these used 17 vCPU-hours and 8.7 min of an H100."]}}